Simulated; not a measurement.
{"formula": "BaYBO4", "space_group": "P2_1/m", "property": "electric field gradients and quadrupole couplings", "method": {"name": "r²SCAN", "program": "dft", "known_error": "In our tests on 74 crystals, 83 quadrupole couplings of various elements lay typically 10% from the measured ones, and within 25% four times in five, though small ones can be far off."}, "notes": ["The gradients are for atoms at rest. Vzz is the tensor's principal value of largest size. A coupling is the size of eQVzz/h, for the isotope's tabulated quadrupole moment Q (Stone, IAEA, INDC(NDS)-0833, 2021). A site's number counts its element's sites in the structure's order.", "The remaining notes are on the crystal's structure and ground state.", "The gap in r²SCAN is typically 20 to 30% too narrow, by our tests."], "caution": "Some of these results are doubtful; see the notes after them.", "values": {"sites": {"Ba": {"Vzz_1e21_V_per_m2": 13.9, "asymmetry": 0.74, "isotope": "137Ba", "quadrupole_coupling_size_MHz": 79.3, "highest_NQR_line_MHz": 43.1}, "Y": {"Vzz_1e21_V_per_m2": 8.11, "asymmetry": 0.72}, "B": {"Vzz_1e21_V_per_m2": -0.25, "asymmetry": 0.88, "Vzz_axis": "towards a neighbouring O", "isotope": "11B", "quadrupole_coupling_size_MHz": 0.242, "highest_NQR_line_MHz": 0.135}, "O1": {"Vzz_1e21_V_per_m2": 4.45, "asymmetry": 0.04, "isotope": "17O", "quadrupole_coupling_size_MHz": 2.76, "highest_NQR_line_MHz": 0.827}, "O2": {"Vzz_1e21_V_per_m2": 5.65, "asymmetry": 0.23, "isotope": "17O", "quadrupole_coupling_size_MHz": 3.5, "highest_NQR_line_MHz": 1.04}, "O3": {"Vzz_1e21_V_per_m2": 4.46, "asymmetry": 0.29, "isotope": "17O", "quadrupole_coupling_size_MHz": 2.76, "highest_NQR_line_MHz": 0.815}}}, "structure": {"cell": {"a": 4.941, "b": 5.362, "c": 7.283, "beta": 111.33}, "sites": [["Ba", "2e", 0.1776, 0.25, 0.4135], ["Y", "2e", 0.2852, 0.25, 0.9679], ["B", "2e", 0.6924, 0.25, 0.8119], ["O", "2e", 0.8685, 0.25, 0.0298], ["O", "2e", 0.8755, 0.25, 0.692], ["O", "4f", 0.4983, 0.5246, 0.2242]], "relaxed_in": "r²SCAN", "starting_structure": "a calculated one from the Alexandria database"}, "ground_state": {"method": "r²SCAN", "program": "dft", "energy_above_hull_meV_per_atom": 66, "magnetic_order": "none"}, "notes_on_the_results": {"notes": ["By Löwdin's projections, B's p orbital along the axis of Vzz holds 0.64 electrons, and the two across it 0.62 each on average. These counts move charge from anions to cations, so they compare only between sites with like neighbours, and to about 0.03 electron. In our tests an imbalance of under 0.2 electron followed the gradient poorly.", "Where the asymmetry is near 1, Vzz's sign and axis say little."]}, "run_times": {"this_property": ["r²SCAN single point with electric field gradients (14 atoms, 216 k-points): 16 s on 4 vCPUs (AMD EPYC).", "r²SCAN single point (14 atoms, 216 k-points): 24 s on 4 vCPUs (AMD EPYC).", "Together these used 2.7 vCPU-minutes."]}}